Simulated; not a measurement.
{"property": "migration barrier, by several methods", "host": "SiC", "host_structure": "3C", "defect": "interstitial S", "charge": 2, "unpaired_electrons": 0, "definition": "The highest point of the lowest path that was found on which the guest can travel without end in at least one direction, counted from the defect's lowest form (a form is a relaxed local minimum), at a fixed charge and spin. As for diffusion in equilibrium, the path needn't pass through that form, though a guest that starts there has to get out of it first. The guest may take a host atom's site while that atom stays beside it (within 3.3 Å for the lowest form, unless the path has a lower one, and about 4.7 Å on the way, or 0.3 Å more in the larger cell). It leaves out the energy to form the defect, and any trapping at others. That path is r²SCAN's, for travel in all three dimensions. A rough first look in r²SCAN tried the charges +2, 0 and −2, and set aside −2, for which it had no lowest form that held its carriers. This one was taken as the lowest of the rest over part of the gap. It needn't be the stable one at a given Fermi level.", "in_every_method": "The structures are r²SCAN's, in fixed supercells on the host's r²SCAN lattice, and the other methods' values are at those. A method shares the doubts of those that it builds on. There is no zero-point, thermal or spin–orbit term, and the two functionals have no added dispersion term. The values are for supercells with no spin polarisation, and a state with opposite moments on two parts of the defect can be lower. A charged cell has a uniform background, and no correction, which would nearly cancel in a barrier.", "check_against_measurements": "Only the two functionals were set against measurements of anything like this defect. The search can miss a lower form or path, which no later method would mend, and a measured barrier can include trapping or be along a harder direction.", "methods": [{"method": "r²SCAN", "program": "dft", "how": "Plane-wave PAW DFT, on the host's r²SCAN lattice, with the supercell fixed and all atoms free. Forms were relaxed from many starts and joined by climbing-image elastic bands, in r²SCAN at 420 eV, in 128 sites with one mean-value k-point. The search then went on from its low forms and hops in 250 sites with one mean-value k-point. In all it took 347 relaxations and 293 bands in r²SCAN. r²SCAN's barrier is from single points on the deciding structures, at 520 eV with 2×2×2 k-points. Those runs were made earlier, and aren't among the times below.", "known_error": "It missed 10 loosely measured barriers of interstitials, most in nitrides, by 0.43 eV on average (at worst 1.15 too low).", "barrier_eV": 2.47}, {"method": "HSE06", "program": "dft", "how": "r²SCAN's value, plus the change from r²SCAN to HSE06 in self-consistent single points, in 128 sites at 520 eV with one mean-value k-point.", "known_error": "With its own structures it did about as well as r²SCAN on those.", "barrier_eV": 2.49}, {"method": "RPA+ on r²SCAN's orbitals", "program": "dft", "how": "r²SCAN's value, plus the change from r²SCAN to exact exchange with random-phase correlation and a local short-range correction, evaluated once on r²SCAN's orbitals. That is for the whole cell of 128 sites at 500 eV, without the cores' correlation, at the one k-point (½, ½, 0).", "known_error": "It wasn't checked on this sort of defect, and was no nearer than r²SCAN to other guests' measured barriers. Another k-point moved its change by up to 0.24 eV in a test with a small gap, and by 0.03 or less in four others.", "barrier_eV": 2.36, "each_run_with_its_scf": ["22.2 minutes on 32 vCPUs, with 24 GiB", "25.5 minutes on 32 vCPUs, with 24 GiB"]}, {"method": "RPA+ on HSE06's orbitals", "program": "dft", "how": "HSE06's value, plus the change from HSE06 to exact exchange with random-phase correlation and a local short-range correction, evaluated once on HSE06's orbitals. That is for the whole cell of 128 sites at 500 eV, without the cores' correlation, at the one k-point (½, ½, 0).", "known_error": "It wasn't checked on this sort of defect, and was no nearer than r²SCAN to other guests' measured barriers. Other k-points moved its change by up to 0.05 eV in five hops in Si and Ge.", "barrier_eV": 2.39, "each_run_with_its_scf": ["29.4 minutes on 32 vCPUs, with 38 GiB", "29.4 minutes on 32 vCPUs, with 38 GiB"]}, {"method": "CCSD(T) embedded in RPA+", "program": "dft", "how": "The value in RPA+ on HSE06's orbitals, plus the change when coupled cluster with singles, doubles and perturbative triples replaces it for 52 electrons on and around 1 S, 6 C and 8 Si, in the same cell and at the same k-point. It keeps about 8 to 11 virtual natural orbitals for each occupied one, with an MP2 correction for more. The rest of the crystal stays in RPA+.", "known_error": "It wasn't checked on this sort of defect, and was no nearer than r²SCAN to other guests' measured barriers. A larger region or more virtual orbitals moved it by up to 0.03 eV in five simple closed-shell hops.", "barrier_eV": 2.37, "each_run_with_its_scf_and_rpa": ["56.0 minutes on 32 vCPUs, with 40 GiB", "57.6 minutes on 32 vCPUs, with 40 GiB"]}], "warnings_in_those_runs": {"correlation_precision": "With these settings, the correlated method runs partly below double precision."}, "structures": {"about": "r²SCAN's places in the smaller cell, in Å, of the atoms near the change, at the minimum and then at the saddle, where like atoms are paired by nearness. The saddle needn't lie beside the minimum, so the arrows needn't show a single hop, and an atom's periodic image may be nearer to the guest than the place that is shown. A star marks CCSD(T)'s region.", "unit_cell_ang": [[4.356, 0.0, 0.0], [0.0, 4.356, 0.0], [0.0, 0.0, 4.356]], "supercell_ang": [[0.0, 8.713, 8.713], [8.713, 0.0, 8.713], [8.713, 8.713, 0.0]], "atoms": ["S* 0.00 0.00 0.00 → -0.21 -0.97 0.57", "C* -1.94 1.94 -0.36 → -0.24 0.52 -0.16", "C* -2.48 2.48 0.75 → -2.32 2.33 -0.05", "Si* -3.61 3.61 1.33 → -3.35 3.35 1.07", "Si* -1.27 1.27 1.30 → -1.30 1.34 1.09", "Si* 1.21 1.29 -1.27 → 1.10 1.26 -1.17", "Si* -3.34 1.07 -1.23 → -3.36 1.17 -1.11", "Si* -1.07 3.34 -1.23 → -1.16 3.36 -1.12", "Si* 1.21 -1.21 1.23 → 1.60 -1.36 1.33", "C* -0.06 -2.15 2.18 → -0.04 -2.17 2.24", "Si* -1.29 -1.21 -1.27 → -1.34 -1.17 -1.28", "C* -4.52 2.25 2.24 → -4.41 2.23 2.16", "C* -2.25 4.52 2.24 → -2.23 4.41 2.16", "C* -2.25 -2.15 -0.02 → -2.36 -2.18 -0.06", "Si* -1.14 -3.23 1.07 → -1.20 -3.27 1.05", "C -0.01 2.23 -2.27 → -0.07 2.27 -2.23", "C -2.23 0.01 -2.27 → -2.27 0.09 -2.23", "C -2.26 0.01 2.19 → -2.25 0.07 2.14", "C -0.01 2.26 2.19 → -0.06 2.25 2.16", "Si -1.14 -1.05 3.27 → -1.16 -1.01 3.28", "C 2.14 -2.14 -0.03 → 2.30 -2.25 -0.05", "C -4.48 4.48 -0.02 → -4.38 4.39 -0.04", "C 2.15 2.25 -0.02 → 2.14 2.25 0.00", "Si -3.34 1.16 3.25 → -3.34 1.15 3.25", "Si -1.16 3.34 3.25 → -1.15 3.33 3.26", "C -0.04 -2.15 -2.23 → -0.06 -2.13 -2.20", "C -4.41 2.24 -2.19 → -4.42 2.25 -2.22", "C -2.24 4.41 -2.19 → -2.23 4.43 -2.22", "C 2.15 0.06 2.18 → 2.22 0.07 2.22", "C -0.08 4.39 -0.03 → -0.06 4.41 -0.02", "Si 1.04 -3.24 -1.11 → 1.04 -3.23 -1.11", "C -4.39 0.08 -0.03 → -4.43 0.07 -0.03", "C 2.15 0.04 -2.23 → 2.12 0.04 -2.17", "Si -1.13 1.13 -3.34 → -1.14 1.16 -3.31", "Si -3.33 -1.04 1.06 → -3.37 -1.04 1.05"]}, "run_times": ["r²SCAN single point, in the DFT code, 2 runs (129 atoms): 12 s each on 16 vCPUs (AMD EPYC).", "HSE06 single point, in the DFT code, 2 runs (129 atoms): 54 to 55 s each on 16 vCPUs (AMD EPYC).", "RPA+ single point on r²SCAN's orbitals, in the DFT code, 2 runs (129 atoms): 1,334 to 1,531 s each on 32 vCPUs (AMD EPYC).", "RPA+ single point on HSE06's orbitals, in the DFT code, 2 runs (129 atoms): 1,765 to 1,769 s each on 32 vCPUs (AMD EPYC).", "CCSD(T) within RPA+ single point on HSE06's orbitals, in the DFT code, 2 runs (129 atoms): 3,363 to 3,457 s each on 32 vCPUs (AMD EPYC)."]}